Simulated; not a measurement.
{"formula": "Cu3SbS4", "space_group": "Pmn2_1", "property": "point defect", "of": {"defect": "Sb on Cu's site", "site": ["Cu", "4b", 0.2514, 0.3316, 0.499]}, "method": {"name": "r²SCAN supercell at one k-point, searched from several starting structures in PBEsol, corrected for its size, and set against HSE06's band edges", "program": "VASP 6.6.1, with our DFT code for the band edges and the permittivity, and pydefect 0.10.1 for the correction", "known_error": "This sort of defect wasn't checked systematically, but donors' levels deeper than 0.1 eV were 0.4 eV from measured ones on average, and anion vacancies' 0.6 eV; formation energies were 0.5 eV off for Schottky and Frenkel pairs, nearly all in halides, and a like calculation of neutral oxygen vacancies was 0.8 eV off; those tests had no host whose gap r²SCAN closes."}, "notes": ["The values leave out spin–orbit coupling.", "The remaining notes are on the crystal's structure and ground state.", "A real form can lie above another if it is made at high pressure or temperature. DFT can also misrank two forms, as r²SCAN puts rutile above anatase, and hcp Co above bcc.", "r²SCAN puts Cu's and Ag's filled d levels too high, so such a compound's gap is typically 0.6 to 1.1 eV too narrow, and can close."], "caution": "Some of these results are doubtful; see the notes after them.", "structure": {"cell": {"a": 7.551, "b": 6.544, "c": 6.266}, "sites": [["Cu", "2a", 0, 0.1664, 0], ["Cu", "4b", 0.2514, 0.3316, 0.499], ["Sb", "2a", 0, 0.8333, 0.5026], ["S", "2a", 0, 0.1802, 0.6356], ["S", "2a", 0, 0.8324, 0.1145], ["S", "4b", 0.2388, 0.3428, 0.1352]], "relaxed_in": "r²SCAN", "starting_structure": "a calculated one from the Materials Project"}, "values": {"stable_charges": null, "transition_levels": null, "formation_energy_with_fermi_level_at_valence_band_top_eV": null, "formation_energy_with_fermi_level_in_mid_gap_eV": null}, "ground_state": {"method": "r²SCAN", "program": "our DFT code", "energy_above_hull_meV_per_atom": 21, "magnetic_order": "none"}, "notes_on_the_results": {"notes": ["Charges from +4 to +2 were calculated, in a supercell of 64 atoms whose images lie 11.8 Å apart. There, at one mean-value k-point, away from Γ, VASP relaxed twelve defect structures with PBEsol, and then, with r²SCAN, the best at each charge that the defect held. A relaxation stops, often at its first step in the second functional, once it is predicted to gain under 4 meV more in the first or 8 meV in the second, and that gain is counted. One that runs out of steps may have up to 50 meV left. The size correction (after Kumagai and Oba) uses a static permittivity of 19 to 26 by axis, from our DFT code's perturbation theory with r²SCAN. That functional gives this crystal next to no gap, so the permittivity is a rough one, from a coarse k-mesh that avoids the points of high symmetry. Of two sites it is on the one that is lowest at a charge of +4, by 0.47 eV in PBEsol. Its other charges were started only there, and on another site its levels may differ.", "The band edges are HSE06's, by our DFT code, 0.5 eV apart. Aligned by the mean electrostatic potential, HSE06's valence-band top lies 0.61 eV below r²SCAN's, and its conduction-band bottom 0.13 eV below r²SCAN's, whose gap is 0.00 eV with the supercell's settings. Since its bands meet or nearly do, r²SCAN's edges needn't be the same states as HSE06's, so whatever rests on them is rough. Unless it is said below, a deep level stays put while those edges move, so its depth changes by that edge's shift.", "The defect's levels aren't settled, since at every charge that was calculated some of the charge was in a band, and not on the defect.", "These further numbers aren't settled. A state at a charge of +2 isn't counted, since some of the charge is in a band. If it is counted, then by r²SCAN's own states, at +4, +3 and +2, the charge is +2 throughout the gap. A carrier in a wide orbital is counted from its band edge there, and moves with it from r²SCAN to HSE06. The energy of so spread a hole depends on the cell. At its one k-point, the perfect crystal's highest filled level lies 0.16 eV below the valence-band top. The formation energy in mid-gap is then 2.82 eV, under the conditions of growth that favour the defect most.", "The remaining notes are on the crystal's structure and ground state.", "Another structure of this formula, a measured one (COD 9011133) in space group I-42m, lies 7 meV per atom below the crystal."]}, "run_times": {"this_property": ["Our DFT code, r²SCAN single point (16 atoms, 36 k-points): 13 s on 4 vCPUs (AMD EPYC).", "Our DFT code, HSE06 single point with band energies, 2 runs (16 atoms, 54 k-points, bands at 4 k-points): 3.1 to 3.6 min each on 16 vCPUs (AMD EPYC).", "Our DFT code, HSE06 single point (16 atoms, 54 k-points): 1.7 min on 16 vCPUs (AMD EPYC).", "Our DFT code, r²SCAN single point with band energies (16 atoms, 64 k-points, bands at 4 k-points): 17 s on 4 vCPUs (AMD EPYC).", "Our DFT code, r²SCAN DFPT permittivity and Born charges with their ground state (16 atoms, 36 k-points): 4.6 min on 16 vCPUs (AMD EPYC).", "Our DFT code, r²SCAN DFPT Γ-point phonons with their ground state (16 atoms, 36 k-points): 47 min on 16 vCPUs (AMD EPYC).", "pydefect, finite-size charge corrections, 15 runs: 2 to 3 s each on 4 vCPUs, summing to 39 s.", "Its runs, timed or not, include those on the perfect crystal, and any on an element, but not those behind its hull of competing phases."]}}